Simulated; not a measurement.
{"series": "Core levels after a step on amorphous SiO₂ with 4.1 OH per nm²: SiCl₄ loses one Cl after another, the first as it arrives from the gas", "what_changes": "the number of ligands already lost", "about": "These values are gathered from the members' own records, and the series may have further members that aren't given here. A pair of members is compared in the methods that have both. The methods disagree on it if two put it in opposite orders, each by more than any stated margin, and it's otherwise too close to tell if one is within that margin. Signs are counted likewise. A percentage is null where the mean size is within the margin. Agreement between methods doesn't show that they're right.", "quantities": [{"quantity": "Si 2p3/2 binding energy from the clean face's vacuum level, in eV", "methods_and_checks": ["Plane-wave PAW DFT in VASP 6.6.1, as the difference of total energies with and without a core hole, corrected on a surface for the hole's periodic images. Each functional takes the same structure, which r²SCAN+rVV10 in our DFT code relaxed, mostly from a learned potential's proposal. Each element's binding energies are tied to one measured line, so the functionals' agreement on their size shows little, and it's their changes between members that test them. The runs have a frozen core, and on our test molecules r²SCAN's 2p shifts of Al, Si, P and S were on average 6 to 7% larger than all-electron PySCF's, by up to 0.6 eV, and some metals' were off by as large a share or more. A small shift whose initial- and final-state parts nearly cancel can be off by a larger one. A member with unlike atoms of an element gives the sort that its note names. Unless the quantity names an element, that atom can be of another element from one member to the next, as the one that binds comes first. Outside metals each face has its own zero, its vacuum level, so a change of binding energy between faces includes that of their potentials, and spectra wouldn't show it as it stands. Members can differ in their site and coverage, and their own records have the known errors."], "members": [{"member": "1", "note": "2p3/2 of Si in Cl2Si, bonded to 2 Cl, and to 2 O of the surface; its sort is unchecked against measurements", "r²SCAN": 109.53, "HSE06": 109.59, "PBEsol": 109.27}, {"member": "2", "note": "2p3/2 of Si in ClSi, bonded to Cl, and to 3 O of the surface; its sort is unchecked against measurements", "r²SCAN": 109.19, "HSE06": 109.26, "PBEsol": 108.93}], "agreement": {"margin": 0.1, "all methods": {"on_each_member's_sign": {"agree": 2, "disagree": 0}, "on_each_pair's_order": {"agree": 1, "disagree": 0}}, "HSE06 against r²SCAN": {"on_each_member's_sign": {"agree": 2, "disagree": 0}, "on_each_pair's_order": {"agree": 1, "disagree": 0}, "mean_difference": 0.065, "mean_absolute_difference_as_percent_of_the_mean_size": 0.1, "mean_absolute_difference_in_changes_between_members_as_percent_of_their_mean_size": 2.9}, "PBEsol against r²SCAN": {"on_each_member's_sign": {"agree": 2, "disagree": 0}, "on_each_pair's_order": {"agree": 1, "disagree": 0}, "mean_difference": -0.26, "mean_absolute_difference_as_percent_of_the_mean_size": 0.2, "mean_absolute_difference_in_changes_between_members_as_percent_of_their_mean_size": 0.0}}}, {"quantity": "Cl 2p3/2 binding energy from the clean face's vacuum level, in eV", "methods_and_checks": ["Plane-wave PAW DFT in VASP 6.6.1, as the difference of total energies with and without a core hole, corrected on a surface for the hole's periodic images. Each functional takes the same structure, which r²SCAN+rVV10 in our DFT code relaxed, mostly from a learned potential's proposal. Each element's binding energies are tied to one measured line, so the functionals' agreement on their size shows little, and it's their changes between members that test them. The runs have a frozen core, and on our test molecules r²SCAN's 2p shifts of Al, Si, P and S were on average 6 to 7% larger than all-electron PySCF's, by up to 0.6 eV, and some metals' were off by as large a share or more. A small shift whose initial- and final-state parts nearly cancel can be off by a larger one. A member with unlike atoms of an element gives the sort that its note names. Unless the quantity names an element, that atom can be of another element from one member to the next, as the one that binds comes first. Outside metals each face has its own zero, its vacuum level, so a change of binding energy between faces includes that of their potentials, and spectra wouldn't show it as it stands. Members can differ in their site and coverage, and their own records have the known errors."], "members": [{"member": "1", "note": "2p3/2 of Cl in Cl2Si, bonded to Si; its sort is unchecked against measurements", "r²SCAN": 206.16, "HSE06": 206.16, "PBEsol": 206.1}, {"member": "2", "note": "2p3/2 of Cl in ClSi, bonded to Si; its sort is unchecked against measurements", "r²SCAN": 205.78, "HSE06": 205.8, "PBEsol": 205.73}], "agreement": {"margin": 0.1, "all methods": {"on_each_member's_sign": {"agree": 2, "disagree": 0}, "on_each_pair's_order": {"agree": 1, "disagree": 0}}, "HSE06 against r²SCAN": {"on_each_member's_sign": {"agree": 2, "disagree": 0}, "on_each_pair's_order": {"agree": 1, "disagree": 0}, "mean_difference": 0.01, "mean_absolute_difference_as_percent_of_the_mean_size": 0.0, "mean_absolute_difference_in_changes_between_members_as_percent_of_their_mean_size": 5.3}, "PBEsol against r²SCAN": {"on_each_member's_sign": {"agree": 2, "disagree": 0}, "on_each_pair's_order": {"agree": 1, "disagree": 0}, "mean_difference": -0.055, "mean_absolute_difference_as_percent_of_the_mean_size": 0.0, "mean_absolute_difference_in_changes_between_members_as_percent_of_their_mean_size": 2.6}}}, {"quantity": "shift from the substrate's own line, of a surface atom that the species has changed, in eV", "methods_and_checks": ["Plane-wave PAW DFT in VASP 6.6.1, as the difference of total energies with and without a core hole, corrected on a surface for the hole's periodic images. Each functional takes the same structure, which r²SCAN+rVV10 in our DFT code relaxed, mostly from a learned potential's proposal. Each element's binding energies are tied to one measured line, so the functionals' agreement on their size shows little, and it's their changes between members that test them. The runs have a frozen core, and on our test molecules r²SCAN's 2p shifts of Al, Si, P and S were on average 6 to 7% larger than all-electron PySCF's, by up to 0.6 eV, and some metals' were off by as large a share or more. A small shift whose initial- and final-state parts nearly cancel can be off by a larger one. A member with unlike atoms of an element gives the sort that its note names. Unless the quantity names an element, that atom can be of another element from one member to the next, as the one that binds comes first. Outside metals each face has its own zero, its vacuum level, so a change of binding energy between faces includes that of their potentials, and spectra wouldn't show it as it stands. Members can differ in their site and coverage, and their own records have the known errors."], "members": [{"member": "1", "note": "1s of surface O bonded to Si, and to Si of the species; its sort is unchecked against measurements", "r²SCAN": 0.34, "HSE06": 0.37, "PBEsol": 0.36}, {"member": "2", "note": "1s of surface O bonded to Si, and to Si of the species; its sort is unchecked against measurements", "r²SCAN": 0.07, "HSE06": 0.11, "PBEsol": 0.1}], "agreement": {"margin": 0.1, "all methods": {"on_each_member's_sign": {"agree": 1, "disagree": 0, "too_close_to_tell": 1}, "on_each_pair's_order": {"agree": 1, "disagree": 0}}, "HSE06 against r²SCAN": {"on_each_member's_sign": {"agree": 1, "disagree": 0, "too_close_to_tell": 1}, "on_each_pair's_order": {"agree": 1, "disagree": 0}, "mean_difference": 0.035, "mean_absolute_difference_as_percent_of_the_mean_size": 17.1, "mean_absolute_difference_in_changes_between_members_as_percent_of_their_mean_size": 3.7}, "PBEsol against r²SCAN": {"on_each_member's_sign": {"agree": 1, "disagree": 0, "too_close_to_tell": 1}, "on_each_pair's_order": {"agree": 1, "disagree": 0}, "mean_difference": 0.025, "mean_absolute_difference_as_percent_of_the_mean_size": 12.2, "mean_absolute_difference_in_changes_between_members_as_percent_of_their_mean_size": 3.7}}}]}